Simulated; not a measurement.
{"formula": "NiAl2O4", "space_group": "Imma", "property": "thermal expansion", "method": {"name": "harmonic phonons by finite displacements in r²SCAN+U", "program": "Our DFT code for the forces and phonopy 4.13 for the interpolation, with our own scripts for the force constants and sums", "known_error": "In our tests of r²SCAN, 11 of 136 crystals with a measured structure had an imaginary mode, and in 7 crystals whose lowest mode was at 20i to 73i cm⁻¹, VASP's lay within 9 cm⁻¹ of it."}, "notes": ["Wavevectors q are in the reciprocal axes of the conventional cell.", "The remaining notes are on the crystal's structure and ground state.", "In our tests on oxides of divalent Mn or Ni, the gap in r²SCAN with a U was mostly too narrow, by up to 1.8 eV.", "r²SCAN+U can choose the wrong magnetic order, or give one to a crystal that really has none.", "With a U, an order of the d orbitals can distort a crystal far more than it really does."], "caution": "Some of these results are doubtful; see the notes after them.", "values": {"mean_linear_expansion_at_300_K_1e-6_per_K": null}, "structure": {"cell": {"a": 5.693, "b": 5.859, "c": 7.938}, "sites": [["Ni", "4e", 0, 0.25, 0.634], ["Al", "4a", 0, 0, 0], ["Al", "4c", 0.25, 0.25, 0.25], ["O", "8h", 0, 0.0357, 0.2382], ["O", "8i", 0.2213, 0.25, 0.0096]], "relaxed_in": "r²SCAN+U (U = 2.4 eV on Ni)", "starting_structure": "a calculated one from the Materials Project"}, "ground_state": {"method": "r²SCAN+U", "program": "our DFT code", "energy_above_hull_meV_per_atom": 61, "magnetic_order": "antiferromagnetic"}, "notes_on_the_results": {"notes": ["No expansion was calculated, since the quasi-harmonic approximation needs every phonon to be real.", "There are imaginary modes at 1 of the 5 wavevectors that were calculated. The lowest calculated mode is 125i cm⁻¹ at the zone-boundary point q = (0, 0, 1). It has 65% of its kinetic energy on O, 22% on Al and 13% on Ni, and moves the atoms mostly along b. O moves furthest. So the crystal would distort at 0 K, unless zero-point motion prevents it. Heat can make such a structure stable, which harmonic phonons can't show.", "Its d or f orbitals are ordered, and how its modes split depends on which of their states the search found.", "The remaining notes are on the crystal's structure and ground state.", "The crystal's relaxation began in space group Fd-3m with 14 atoms in the primitive cell, and didn't keep that symmetry.", "The crystal lies 61 meV per atom above another structure of this formula, one from OQMD in space group P4_122."]}, "run_times": {"this_property": ["Our DFT code, r²SCAN+U single point, 66 runs (spin-polarised): from 11 s (28 atoms, 64 k-points) to 84 s (56 atoms, 32 k-points) on 16 vCPUs (AMD EPYC), summing to 54 min.", "Our DFT code, PBEsol+U single point, 2 runs (28 atoms, 36 k-points, spin-polarised): 12 to 22 s each on 4 vCPUs.", "Our DFT code, PBEsol+U single point (28 atoms, 150 k-points, spin-polarised): 62 s on 16 vCPUs (Intel Xeon).", "Our DFT code, PBEsol+U search for the lowest filling of the orbitals (28 atoms, 12 k-points, spin-polarised, light settings): 66 s on 4 vCPUs (Intel Xeon).", "Our DFT code, PBEsol+U relaxation (28 atoms, 36 k-points, spin-polarised, 6 steps): 93 s on 16 vCPUs (Intel Xeon).", "Our DFT code, PBEsol+U single point with band energies, 3 runs (28 atoms, 150 k-points, spin-polarised): from 31 s (bands at 7 k-points) to 48 s (bands at 25 k-points) on 16 vCPUs (Intel Xeon), summing to 1.9 min.", "Our DFT code, PBEsol+U DFPT permittivity and Born charges with their ground state (28 atoms, 36 k-points, 144-point k-mesh for the field's response in a reduced basis, spin-polarised): 5.8 min on 16 vCPUs (Intel Xeon).", "phonopy, phonon spectrum and thermal properties from given force constants (14 atoms): 6 s on 4 vCPUs (AMD EPYC).", "phonopy, phonon density of states from given force constants (14 atoms): 4 s on 4 vCPUs (AMD EPYC).", "Together these used 17 vCPU-hours."]}}